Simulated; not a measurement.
{"formula": "Ca2NiTe4O10Cl2", "space_group": "P-1", "property": "dielectric response", "method": {"name": "r²SCAN+U (U = 2.4 eV on Ni) finite displacements for the vibrations and the Born charges, by forces and Berry phases, and HSE06 perturbation theory for the electronic permittivity, at 0 K, in its magnetic order", "program": "dft", "known_error": "In our tests of this method on magnetic insulators in which HSE06 gave a value, most of them with a U, the electronic permittivity was typically 5% from the measured one (12 crystals, whose mean errors reached 10%), and the static one typically 7% (15, many measured at room temperature, whose mean errors reached 21%)."}, "notes": ["Perturbation theory here doesn't take r²SCAN with spin, so the electronic permittivity is HSE06's, on the same structure.", "The indices and the reflectance, at normal incidence, hold well below the gap and above the vibrations, and the polarisability is by Clausius and Mossotti's relation. A single permittivity is a mean over directions, and the single index and the reflectance follow from the mean electronic permittivity. The principal indices are listed lowest first, and the birefringence is their spread.", "Tensors have x along a and y in the plane of a and b, and a Born tensor is that of the atom at its site's listed position, with a row for each direction of the field. An element's sites are numbered in the structure's order.", "The listed frequencies are harmonic, at Γ and transverse, with each degenerate set given once. Stability away from Γ wasn't calculated.", "The values leave out spin–orbit coupling.", "The remaining notes are on the crystal's structure and ground state.", "In our tests on oxides of divalent Mn or Ni, the gap in r²SCAN with a U was mostly too narrow, by up to 1.8 eV.", "r²SCAN+U can choose the wrong magnetic order, or give one to a crystal that really has none."], "caution": "The crystal's structure or ground state is in some doubt; see the notes after the results.", "values": {"static_permittivity": 15.2, "electronic_permittivity": 3.74, "ionic_permittivity": 11.5, "refractive_index": 1.93, "principal_refractive_indices": [1.814, 1.941, 2.036], "birefringence": 0.222, "reflectance_below_the_gap": 0.101, "electronic_polarisability_Å3_per_formula_unit": 35.9, "static_permittivity_tensor": [[12.1, 4.4, 4.0], [4.4, 19.1, 8.5], [4.0, 8.5, 14.4]], "electronic_permittivity_tensor": [[3.82, 0.09, 0.12], [0.09, 3.91, 0.33], [0.12, 0.33, 3.48]], "born_charges_e": [{"site": "Ca", "mean": 2.72, "tensor": [[2.82, 0.08, -0.16], [-0.04, 2.58, -0.29], [0.01, -0.22, 2.78]]}, {"site": "Ni", "mean": 2.06, "tensor": [[2.53, 0.25, 0.41], [-0.09, 2.12, -0.04], [0.11, -0.24, 1.52]]}, {"site": "Te1", "mean": 3.73, "tensor": [[3.82, 0.12, 0.54], [0.24, 3.77, 1.54], [0.27, 1.03, 3.61]]}, {"site": "Te2", "mean": 3.93, "tensor": [[3.62, 0.51, 0.36], [0.56, 4.84, 0.9], [0.47, 1.43, 3.34]]}, {"site": "Cl", "mean": -1.48, "tensor": [[-1.61, 0.15, 0.13], [0.18, -1.65, 0.31], [0.11, 0.3, -1.17]]}, {"site": "O1", "mean": -1.87, "tensor": [[-2.73, -0.9, 0.44], [-0.49, -1.34, -0.07], [0.16, 0, -1.54]]}, {"site": "O2", "mean": -1.81, "tensor": [[-1.93, 0.73, -0.74], [0.48, -2.08, 0.52], [-0.48, 0.1, -1.43]]}, {"site": "O3", "mean": -1.98, "tensor": [[-1.44, -0.48, 0.35], [-0.26, -2.27, -1.26], [0.29, -0.8, -2.24]]}, {"site": "O4", "mean": -1.98, "tensor": [[-2.06, 0.48, -0.32], [0.47, -2.33, -0.35], [0.05, -0.78, -1.55]]}, {"site": "O5", "mean": -2.3, "tensor": [[-1.75, -0.82, -0.81], [-1.08, -2.59, -1.26], [-0.94, -0.93, -2.57]]}], "infrared_active_frequencies_cm-1": [61, 84, 96, 104, 124, 135, 151, 156, 186, 189, 199, 206, 220, 263, 273, 285, 336, 368, 388, 422, 464, 478, 584, 634, 677, 769, 792], "permittivity_that_each_adds": [0.46, 2.57, 0.97, 0.82, 0.06, 0.44, 0.48, 0.96, 0.5, 0.39, 0.27, 0.52, 0.1, 0.29, 0.09, 1.25, 0.1, 0.04, 0.1, 0.2, 0.26, 0.06, 0.18, 0.02, 0.18, 0.07, 0.07], "other_optical_frequencies_cm-1": [59, 87, 98, 107, 122, 125, 133, 156, 169, 177, 210, 213, 245, 252, 270, 290, 341, 360, 366, 403, 470, 520, 618, 659, 666, 768, 813], "highest_polar_longitudinal_frequency_cm-1": 827}, "structure": {"cell": {"a": 5.497, "b": 7.191, "c": 8.737, "alpha": 70.41, "beta": 79.45, "gamma": 77.47}, "sites": [["Ca", "2i", 0.1688, 0.0995, 0.6052], ["Ni", "1a", 0, 0, 0], ["Te", "2i", 0.3903, 0.1811, 0.1095], ["Te", "2i", 0.3895, 0.5856, 0.6484], ["Cl", "2i", 0.1125, 0.6372, 0.1437], ["O", "2i", 0.1117, 0.0556, 0.1849], ["O", "2i", 0.1669, 0.7972, 0.5394], ["O", "2i", 0.3321, 0.3991, 0.5246], ["O", "2i", 0.3501, 0.0438, 0.8728], ["O", "2i", 0.4503, 0.1797, 0.3236]], "relaxed_in": "r²SCAN+U (U = 2.4 eV on Ni)", "starting_structure": "a calculated one from the Open Quantum Materials Database"}, "ground_state": {"method": "r²SCAN+U", "program": "dft", "energy_above_hull_meV_per_atom": 0, "magnetic_order": "ferromagnetic", "kind_of_order_is_decided_in_this_method": false}, "notes_on_the_results": {"notes": ["Of the 11.5 that the ions add to the mean permittivity, 2.57 comes from the vibration at 84 cm⁻¹ (kinetic energy 55% Te, 22% O and 10% Cl), 1.25 from that at 285 cm⁻¹ (73% O, 13% Ni and 11% Ca) and 0.97 from that at 96 cm⁻¹ (60% Cl, 23% Te and 10% Ni). The lowest vibration that adds 0.1 or more is at 61 cm⁻¹ (42% Te, 19% Cl, 15% Ca and 15% O), and adds 0.46. The polar vibrations' mean frequency, weighted by what each adds and taken over inverse squares, is 118 cm⁻¹.", "The lowest optical vibration's kinetic energy is 65% Cl, 18% O and 16% Te, and the highest one's 92% O.", "The structure's symmetry forbids piezoelectricity.", "For comparison, the crystal was relaxed again and calculated wholly in PBEsol, with a U of 6.2 eV on Ni. Its volume there is 2.2% smaller. Its gap on the k-mesh is then 3.10 eV. That gives a mean electronic permittivity of 4.36 and a static one of 18.5, with the lowest vibration at 53 cm⁻¹. That relaxation, and any run in PBEsol with phonons or Berry phases, count in this record's times, but not in its values.", "The remaining notes are on the crystal's structure and ground state.", "The magnetic order is undecided, since the lowest states are too close to rank with confidence.", "The gap depends on the order: in r²SCAN+U and on the same k-points, another state, with opposed spins and no net moment, has a gap that is 0.14 eV wider."]}, "run_times": {"this_property": ["r²SCAN+U finite-difference Γ-point phonons with their ground state (19 atoms, 45 k-points, spin-polarised): 18 min on 16 vCPUs (Intel Xeon).", "r²SCAN+U single point with Berry-phase polarisation, 58 runs (19 atoms, 60 k-points, spin-polarised): 19 s to 1.9 min each on 16 vCPUs (Intel Xeon), summing to 35 min.", "HSE06 single point (19 atoms, 8 k-points, spin-polarised): 28 s on 16 vCPUs (Intel Xeon).", "HSE06 DFPT permittivity and Born charges with their ground state (19 atoms, 8 k-points, further k-points of its own for the field's response, spin-polarised): 12 min on 16 vCPUs (Intel Xeon).", "PBEsol+U single point, 2 runs (19 atoms, spin-polarised): 10 s (45 k-points) and 19 s (120 k-points) on 16 vCPUs (AMD EPYC).", "PBEsol+U relaxation (19 atoms, 45 k-points, spin-polarised, 8 steps): 24 s on 16 vCPUs (AMD EPYC).", "PBEsol+U single point with band energies, 4 runs (19 atoms, 120 k-points, spin-polarised): from 21 s (bands at 15 k-points) to 36 s (bands at 102 k-points) on 16 vCPUs (AMD EPYC), summing to 1.9 min.", "PBEsol+U DFPT Γ-point phonons, permittivity and Born charges with their ground state (19 atoms, 45 k-points, further k-points of its own for the field's response, spin-polarised): 5.3 min on 16 vCPUs (Intel Xeon).", "Together these used 19 vCPU-hours."]}}